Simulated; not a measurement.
{"formula": "NaCeOsH6", "space_group": "F-43m", "property": "effective masses", "method": {"name": "r²SCAN without spin–orbit coupling or phonons, as the bare bands' conductivity masses, averaged over each edge's carriers at 300 K", "program": "The DFT code and BoltzTraP2 26.3.1"}, "notes": ["The distance to the next band is the least at one k-point, among the states within 0.1 eV of the edge.", "A density-of-states mass is that of one band with both spins which would hold as many carriers.", "Spin–orbit coupling on its heavy atoms can change the masses markedly.", "The moments are held in their order, which a real crystal may have lost at 300 K. Another order, even of nearly the same energy, can halve or double a heavy mass.", "The remaining notes are on the crystal's structure and ground state.", "r²SCAN leaves the 4f electron of trivalent Ce at the Fermi level, which can make an insulator a metal. A partly filled 4f shell has several states in r²SCAN, and a calculation can end in one that is up to 0.1 eV per atom above the lowest.", "r²SCAN can choose the wrong magnetic order, or give one to a crystal that really has none."], "caution": "Some of these results are doubtful; see the notes after them.", "values": {"electron_mass_mₑ": 33, "electron_density_of_states_mass_mₑ": 30, "effective_density_of_conduction_states_at_300_K_per_cm3": 4e+21, "conduction_bottom_at": "X", "distance_to_the_next_conduction_band_of_its_spin_eV": 0.0, "distance_to_the_conduction_bottom_of_the_other_spin_eV": 0.49, "hole_mass_mₑ": 15, "hole_density_of_states_mass_mₑ": 19, "effective_density_of_valence_states_at_300_K_per_cm3": 2.1e+21, "valence_top_at": "W", "distance_to_the_next_valence_band_of_its_spin_eV": 1.58, "distance_to_the_valence_top_of_the_other_spin_eV": 1.57}, "structure": {"cell": {"a": 7.258}, "sites": [["Na", "4a", 0, 0, 0], ["Ce", "4b", 0.5, 0.5, 0.5], ["Os", "4c", 0.25, 0.25, 0.25], ["H", "24g", 0.0138, 0.25, 0.25]], "relaxed_in": "r²SCAN", "starting_structure": "a calculated one, made by putting other elements into a structure from the Materials Project or the Crystallography Open Database and relaxing it with the learned potential PET-OMat"}, "ground_state": {"method": "r²SCAN", "program": "dft", "energy_above_hull_meV_per_atom": 0, "magnetic_order": "ferromagnetic", "kind_of_order_is_decided_in_this_method": false}, "notes_on_the_results": {"notes": ["The gap of these bands, 0.83 eV, is well under HSE06's, 3.27, so their edges may be other states than the real ones, or have other shapes.", "The conduction band may be cerium's 4f, which r²SCAN misplaces.", "The remaining notes are on the crystal's structure and ground state.", "The magnetic order is undecided, since the lowest states are too close to rank with confidence.", "The gap depends on the order: in r²SCAN and on the same k-points, another state, with opposed spins and no net moment, has a gap that is 0.05 eV wider.", "Beside the open 4f shell of trivalent Ce, the gap in r²SCAN usually opens at the 4f levels, and one of this size was typically a third of HSE06's in our tests."], "on_the_method": {"known_error": "We have no test on magnets or on bands as narrow as its electrons' and holes', whose masses depend strongly on the functional, and whose real carriers often hop as small polarons."}}, "run_times": {"this_property": ["r²SCAN single point with band energies, 2 runs (9 atoms, 8×8×8 k-mesh, spin-polarised): 16 s (bands at 29 k-points) and 20 s (bands at 94 k-points) on 4 vCPUs.", "r²SCAN single point with band energies, 2 runs (9 atoms, 8×8×8 k-mesh, bands at 320 k-points, spin-polarised): 12 to 17 s each on 16 vCPUs (AMD EPYC).", "BoltzTraP2, band interpolation and Boltzmann transport (9 atoms, 5 bands, 83 irreducible k-points): 7 s on 4 vCPUs (AMD EPYC).", "Together these used 11 vCPU-minutes."]}}